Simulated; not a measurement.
{"formula": "HfGeTe4", "space_group": "Cmc2_1", "property": "quasiparticle band gap", "method": {"name": "G₀W₀ from r²SCAN, without phonons or spin–orbit coupling, but for the values that name the coupling", "program": "dft", "known_error": "In our tests on nine chalcogenides, nitrides and silicides of early transition metals, G₀W₀ from r²SCAN missed the measured gap by 0.15 eV on average, and was usually too wide."}, "notes": ["For the gap with spin–orbit coupling, each band edge is moved as the coupling moves it in r²SCAN.", "The DFT code gives the quasiparticle levels, and our own scripts extrapolate them in plane waves and k-points and interpolate them onto a denser mesh of k-points.", "Coordinates of k are in the reciprocal axes of the conventional cell."], "values": {"band_gap_eV": 0.84, "gap_type": "indirect", "valence_top_at": "zone-boundary point k = (0, 1, 0)", "conduction_bottom_at": "zone-boundary point k = (0, 0, 0.5)", "least_direct_gap_eV": 0.93, "least_direct_gap_at": "zone-boundary point k = (0, 1, 0)", "numerical_error_eV": 0.06, "quasiparticle_weight_at_valence_top": 0.76, "quasiparticle_weight_at_conduction_bottom": 0.76, "gap_between_the_same_states_in_r²SCAN_eV": 0.51, "gap_between_the_same_states_with_bare_exchange_eV": 4.9, "band_gap_with_spin_orbit_eV": 0.74, "least_direct_gap_with_spin_orbit_eV": 0.82}, "measured": ["Measured: optical gap 0.6 eV (assuming an indirect gap, at room temperature, from a Tauc plot of absorption)."], "structure": {"cell": {"a": 3.996, "b": 16.154, "c": 11.028}, "sites": [["Hf", "4a", 0, 0.1531, 0], ["Ge", "4a", 0, 0.2716, 0.1893], ["Te", "4a", 0, 0.1208, 0.7276], ["Te", "4a", 0, 0.2231, 0.4237], ["Te", "4a", 0, 0.3982, 0.6869], ["Te", "4a", 0, 0.4805, 0.4696]], "relaxed_in": "r²SCAN+rVV10", "starting_structure": "a measured one from the Crystallography Open Database"}, "ground_state": {"method": "r²SCAN+rVV10", "program": "dft", "energy_above_hull_meV_per_atom": 0, "band_gap_eV": 0.49, "band_gap_with_spin_orbit_eV": 0.38, "magnetic_order": "none"}, "notes_on_the_results": {"notes": ["G₀W₀ starts from r²SCAN without rVV10, whose gap on this structure is 0.51 eV.", "On 20 k-points, with the screening and the empty bands cut off at 100 eV, G₀W₀'s gap is an unconverged 0.81 eV. Extrapolating the mesh, from 10 and 20 points, changes that by −0.02 eV. Extrapolating the basis, by runs with harder PAW files and cutoffs of up to 260 eV on a coarser mesh, and by a remainder that is fitted to higher cutoffs in small cells, changes it by +0.06 eV. An edge lies between the mesh's points, where the correction is interpolated. The numerical error is about ±0.06 eV, mostly from the basis."]}, "run_times": {"this_property": ["G₀W₀@r²SCAN quasiparticle energies with their ground state, 3 runs (12 atoms): from 33 s (3 k-points, 912 bands, 100 eV screening cutoff) to 1.9 min (10 k-points, 912 bands, 100 eV screening cutoff) on 4 vCPUs (AMD EPYC), summing to 3.6 min.", "G₀W₀@r²SCAN quasiparticle energies with their ground state, 2 runs (12 atoms): 44 s (3 k-points, 1,817 bands, 165 eV screening cutoff) and 46 s (20 k-points, 912 bands, 100 eV screening cutoff) on 16 vCPUs (AMD EPYC).", "G₀W₀@r²SCAN quasiparticle energies with their ground state (12 atoms, 3 k-points, 3,492 bands, 260 eV screening cutoff): 2.9 min on 60 vCPUs (AMD EPYC).", "r²SCAN+rVV10 single point with band energies, 2 runs (12 atoms, 81 k-points): 19 s (bands at 2 k-points) and 26 s (bands at 10 k-points) on 4 vCPUs.", "r²SCAN single point, 2 runs (12 atoms): 15 s (24 k-points) and 18 s (120 k-points) on 4 vCPUs.", "r²SCAN single point with band energies, 3 runs (12 atoms, 81 k-points): from 24 s (bands at 2 k-points) to 53 s (bands at 99 k-points) on 4 vCPUs, summing to 1.7 min.", "r²SCAN+SOC single point with band energies (12 atoms, 81 k-points, with a search for the band edges over many further k-points): 94 s on 16 vCPUs (Intel Xeon).", "Together these used 4.1 vCPU-hours."]}}